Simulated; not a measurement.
{"formula": "CuSnAs2", "space_group": "I-42d", "property": "electric field gradients and quadrupole couplings", "method": {"name": "r²SCAN", "program": "dft", "known_error": "In our tests on 74 crystals, 83 quadrupole couplings of various elements lay typically 10% from the measured ones, and within 25% four times in five, though small ones can be far off."}, "notes": ["The gradients are for atoms at rest. Vzz is the tensor's principal value of largest size. A coupling is the size of eQVzz/h, for the isotope's tabulated quadrupole moment Q (Stone, IAEA, INDC(NDS)-0833, 2021).", "Spin–orbit coupling is left out, which can move the gradients at and beside Sn. In our tests it moved some heavy elements' by next to nothing, and Bi's in Bi₂Se₃ by over half."], "caution": "Some of these results are doubtful; see the notes after them.", "structure": {"cell": {"a": 5.748, "c": 11.533}, "sites": [["Cu", "4a", 0, 0, 0], ["Sn", "4b", 0, 0, 0.5], ["As", "8d", 0.2076, 0.25, 0.125]], "relaxed_in": "r²SCAN", "starting_structure": "a calculated one from the Alexandria database"}, "values": {"sites": {"Cu": {"Vzz_1e21_V_per_m2": 0.13, "asymmetry": 0.0, "Vzz_axis": "along c", "isotope": "63Cu", "quadrupole_coupling_size_MHz": 0.694, "highest_NQR_line_MHz": 0.347}, "Sn": {"Vzz_1e21_V_per_m2": 0.53, "asymmetry": 0.0}, "As": {"Vzz_1e21_V_per_m2": -12.8, "asymmetry": 0.61, "isotope": "75As", "quadrupole_coupling_size_MHz": 96.6, "highest_NQR_line_MHz": 51.2}}}, "ground_state": {"method": "r²SCAN", "program": "dft", "energy_above_hull_meV_per_atom": 41, "magnetic_order": "none"}, "notes_on_the_results": {"notes": ["At Cu, a coarser mesh of k-points changes the gradient by 5%.", "By Löwdin's projections, Cu's d orbitals hold 9.66 electrons, and dxy + dx²−y² − (dxz + dyz)/2 − dz² is +0.01, with z along the axis of Vzz. These counts move charge from anions to cations, so they compare only between sites with like neighbours, and to about 0.03 electron. A positive imbalance makes Vzz more positive, but uneven p orbitals, which aren't counted, often outweigh it.", "At Sn and As, a coarser mesh of k-points may change the gradient by up to a quarter, or by 0.04 × 10²¹ V/m² where it is small."]}, "run_times": {"this_property": ["r²SCAN single point with electric field gradients (8 atoms, 2,025 k-points): 19 s on 16 vCPUs (AMD EPYC).", "r²SCAN single point with electric field gradients (8 atoms, 972 k-points): 35 s on 4 vCPUs (AMD EPYC).", "r²SCAN single point (8 atoms, 432 k-points): 27 s on 4 vCPUs (AMD EPYC).", "Together these used 9.2 vCPU-minutes."]}}